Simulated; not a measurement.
{"formula": "ScHf2Ni9", "space_group": "P4/mmm", "property": "magnetic ground state among collinear orders", "method": {"name": "r²SCAN", "program": "dft", "known_error": "On metals of V to Ni other than oxides and halides in our tests, it told rightly whether a magnet has a net moment or is an antiferromagnet in 82 of 96, made strong magnets' net moments 14% too large on average, and gave moments to 13 of 22 that have no magnetic order. Its competing phases and elements may have used any of our builds. Put on one zero, their energies agreed within 0.13 meV per atom in nine of ten, but about one magnetic run in fifty ended in another state."}, "notes": ["The moments are spins alone, and a site's is that within a sphere whose radius is about 0.4 of its atom's shortest bond.", "A label such as Ni1 counts that element's sites, in the structure's order.", "The values with spin–orbit coupling rest on a further run, with no atom moved and the spins started along c. All the others leave it out."], "caution": "Some of these results are doubtful; see the notes after them.", "structure": {"cell": {"a": 3.683, "c": 11.056}, "sites": [["Sc", "1a", 0, 0, 0], ["Hf", "2g", 0, 0, 0.3314], ["Ni", "1c", 0.5, 0.5, 0], ["Ni", "2e", 0, 0.5, 0.5], ["Ni", "2h", 0.5, 0.5, 0.3343], ["Ni", "4i", 0, 0.5, 0.1668]], "relaxed_in": "r²SCAN", "starting_structure": "a calculated one from the Alexandria database"}, "values": {"magnetic_order": "ferromagnetic", "kind_of_order_is_decided_in_this_method": false, "net_moment_μB_per_formula_unit": 0.18, "magnetisation_T": 0.014, "site_moments_μB": {"Ni1": 0.06, "Ni4": 0.04}, "spin_polarisation_at_fermi_level_percent": -41, "with_spin_orbit": {"net_spin_moment_μB_per_formula_unit": 0.26}, "without_it_on_the_same_k_points": {"net_spin_moment_μB_per_formula_unit": 0.23}, "list_of_orders": [{"order": "parallel spins", "energy_meV_per_magnetic_atom": 0}, {"order": "no moments", "energy_meV_per_magnetic_atom": 0.2}]}, "ground_state": {"method": "r²SCAN", "program": "dft", "energy_above_hull_meV_per_atom": 16}, "notes_on_the_results": {"notes": ["By their coarse meshes of k-points, the list's energies can be several meV off.", "The polarisation is averaged over about 0.1 eV, and is negative since it favours the minority spin.", "Another structure of this formula, one built by analogy in space group R-3m, lies 6 meV per atom below the crystal.", "The magnetic order is undecided, since no order with opposed spins was tried. The values are for parallel spins. DFT often gives a metal weak moments that the real one lacks, so this one's may not be real.", "This is the lowest state found from two collinear starts. The list's distances and energies, per magnetic atom, are from rougher runs with fewer k-points, on the structure relaxed from parallel spins. With the full k-points, and relaxed only where that promised a gain, the best other state lies 0.3 meV per magnetic atom higher. The atoms that count as magnetic here are 5/9 of the Ni."]}}